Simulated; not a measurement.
{"formula": "GeS", "space_group": "Pnma", "property": "infrared spectrum", "method": {"name": "r²SCAN+rVV10, from the harmonic vibrations at Γ and the Born charges, with the response to a field in r²SCAN", "program": "dft", "known_error": "In our tests of r²SCAN on 200 measured infrared and Raman lines of 41 crystals, half of the frequencies were within 1.6% and nine in ten within 7%, soft ones worst, but no intensity was compared with a measurement."}, "notes": ["The lines are at their harmonic, transverse frequencies. Stability away from Γ wasn't calculated. Only some are described one by one, mostly the strongest. Intensities are areas, averaged over directions and for a mole of the formula as it's written. A relative one has the largest as 100, and is null where symmetry forbids the line. Brackets give the direction of the field that is absorbed. Only the main shares of the kinetic energy are given. A line with no motion named may still stretch bonds.", "The remaining notes are on the crystal's structure and ground state.", "The gap in r²SCAN+rVV10 is typically 20 to 30% too narrow, by our tests."], "values": {"infrared_active_lines": 7, "strongest_line_cm-1": 222, "its_intensity_km_per_mol": 382, "total_intensity_km_per_mol": 1027, "highest_polar_longitudinal_frequency_cm-1": 336, "lines": [{"frequency_cm-1": 44, "symmetry": "Ag", "relative_intensity": null, "raman_active": true, "kinetic_energy": "Ge 72%, S 28%"}, {"frequency_cm-1": 114, "symmetry": "B1u (∥ c)", "relative_intensity": 5, "raman_active": false, "kinetic_energy": "Ge 74%, S 26%"}, {"frequency_cm-1": 222, "symmetry": "B2u (∥ b)", "relative_intensity": 100, "raman_active": false, "kinetic_energy": "S 69%, Ge 31%", "motion": "stretches Ge–S"}, {"frequency_cm-1": 253, "symmetry": "B3u (∥ a)", "relative_intensity": 72, "raman_active": false, "kinetic_energy": "S 70%, Ge 30%", "motion": "stretches Ge–S"}, {"frequency_cm-1": 280, "symmetry": "B1u (∥ c)", "relative_intensity": 75, "raman_active": false, "kinetic_energy": "S 73%, Ge 27%", "motion": "stretches Ge–S"}, {"frequency_cm-1": 301, "symmetry": "B3u (∥ a)", "relative_intensity": 14, "raman_active": false, "kinetic_energy": "S 79%, Ge 21%", "motion": "stretches Ge–S"}, {"frequency_cm-1": 338, "symmetry": "B2g", "relative_intensity": null, "raman_active": true, "kinetic_energy": "S 74%, Ge 26%", "motion": "stretches Ge–S"}], "all_absorbing_lines_cm-1": [114, 115, 222, 232, 253, 280, 301], "their_relative_intensities": [5, 2, 100, 0, 72, 75, 14]}, "structure": {"cell": {"a": 10.574, "b": 3.604, "c": 4.424}, "sites": [["Ge", "4c", 0.1244, 0.25, 0.1302], ["S", "4c", 0.3476, 0.25, 0.9902]], "relaxed_in": "r²SCAN+rVV10", "starting_structure": "a measured one from the Crystallography Open Database"}, "ground_state": {"method": "r²SCAN+rVV10", "program": "dft", "energy_above_hull_meV_per_atom": 20, "magnetic_order": "none"}, "notes_on_the_results": {"notes": ["By symmetry, the optical modes are 4Ag + 2B1g + 4B2g + 2B3g, seen in Raman spectra alone; 3B1u + B2u + 3B3u, seen in infrared spectra alone; and 2Au, seen in neither.", "The Born charges, as means over directions and each element's atoms, are 2.71 for Ge and −2.71 for S."]}, "run_times": {"this_property": ["r²SCAN+rVV10 finite-difference Γ-point phonons with their ground state (8 atoms, 120 k-points): 61 s on 16 vCPUs (Intel Xeon).", "r²SCAN DFPT permittivity and Born charges with their ground state (8 atoms, 120 k-points, 288-point k-mesh for the field's response in a reduced basis): 4.6 min on 16 vCPUs (Intel Xeon).", "Together these used 89 vCPU-minutes."]}}